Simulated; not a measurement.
{"formula": "Ag2Bi2Al2S3Cl8", "space_group": "P-62c", "property": "effective masses", "method": {"name": "r²SCAN+rVV10 without spin–orbit coupling or phonons, as the bare bands' conductivity masses, averaged over each edge's carriers at 300 K", "program": "The DFT code and BoltzTraP2 26.3.1", "known_error": "Without spin–orbit coupling, masses in compounds of Tl, Pb, Bi, Po or At can be far off, and in our tests on two lead chalcogenides were about four times the measured ones or more."}, "notes": ["A carrier's mass is the harmonic mean over directions.", "The distance to the next band is the least at one k-point, among the states within 0.1 eV of the edge.", "Spin–orbit coupling on its heavy atoms can change the masses markedly.", "Spin–orbit coupling splits a degenerate valence top, and can make the holes' density-of-states mass lighter.", "Values are capped at 50 mₑ. A heavier mass is only rough, and the interpolation's noise can make it far too light.", "The remaining notes are on the crystal's structure and ground state.", "r²SCAN+rVV10 puts Cu's and Ag's filled d levels too high, so such a compound's gap is typically 1 to 2 eV too narrow, and can close.", "With spin–orbit coupling a gap in r²SCAN+rVV10 is usually too narrow, so it needn't be nearer the real one than the gap without."], "caution": "The crystal's structure or ground state is in some doubt; see the notes after the results.", "values": {"electron_mass_mₑ": 0.59, "electron_mass_within_layers_mₑ": 0.59, "electron_density_of_states_mass_mₑ": 0.56, "effective_density_of_conduction_states_at_300_K_per_cm3": 1.1e+19, "conduction_bottom_at": "Γ", "distance_to_the_next_conduction_band_eV": 0.06, "hole_mass_mₑ": 0.65, "hole_masses_by_direction_mₑ": {"in the ab plane": 0.43, "along c": "over 50"}, "hole_density_of_states_mass_mₑ": 2.2, "effective_density_of_valence_states_at_300_K_per_cm3": 8.2e+19, "valence_top_at": "Γ", "distance_to_the_next_valence_band_eV": 0.0}, "structure": {"cell": {"a": 6.892, "c": 22.016}, "sites": [["Ag", "2b", 0, 0, 0.25], ["Ag", "2c", "1/3", "2/3", 0.25], ["Bi", "4f", "1/3", "2/3", 0.6709], ["Al", "4f", "1/3", "2/3", 0.0802], ["S", "6h", 0.3794, 0.0475, 0.25], ["Cl", "4f", "1/3", "2/3", 0.5157], ["Cl", "12i", 0.099, 0.7592, 0.1165]], "relaxed_in": "r²SCAN+rVV10", "starting_structure": "a calculated one from the Materials Project"}, "ground_state": {"method": "r²SCAN+rVV10", "program": "dft", "energy_above_hull_meV_per_atom": 6, "magnetic_order": "none"}, "notes_on_the_results": {"notes": ["Holes, whose edge lies at Γ: 0.43 mₑ in the ab plane and over 42000 along c, with a harmonic mean of 0.65. Their density-of-states mass, with all bands and valleys, is 2.19 mₑ. Four bands meet at the edge, to within 5 meV.", "The remaining notes are on the crystal's structure and ground state.", "The ground state's band edges weren't searched for again with spin–orbit coupling, so its gap with that may be too wide."]}, "run_times": {"this_property": ["r²SCAN+rVV10 single point with band energies, 6 runs (34 atoms, 16 k-points): from 18 s (bands at 14 k-points) to 6.1 min (bands at 320 k-points) on 16 vCPUs, summing to 14 min.", "r²SCAN+rVV10 single point with band energies (34 atoms, 16 k-points, bands at 1 k-point): 21 s on 4 vCPUs (AMD EPYC).", "BoltzTraP2, band interpolation and Boltzmann transport (34 atoms, 9 bands, 139 irreducible k-points): 6 s on 4 vCPUs (AMD EPYC).", "Together these used 3.7 vCPU-hours."]}}